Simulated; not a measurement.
{"formula": "Ba4SbPO", "space_group": "I4mm", "property": "piezoelectric response", "method": {"name": "r²SCAN+rVV10, from the Berry phases and stresses of strained cells, the Born charges and the vibrations at Γ, at 0 K, with the response to a field in r²SCAN", "program": "dft", "known_error": "In our tests of r²SCAN on three crystals like wurtzite, d₃₃ was 2 to 20% from the measured one, and a soft crystal's coefficients, or those whose electrons' and atoms' parts largely cancel, can be much further off."}, "notes": ["The coefficients are the independent ones of one domain, in Voigt's notation, with x along a and y in the plane of a and b. e is for a held strain, and d for a free crystal. Both change sign in the inverted crystal.", "The values leave out spin–orbit coupling.", "The remaining notes are on the crystal's structure and ground state.", "Without spin–orbit coupling, a narrow gap in r²SCAN+rVV10 of a compound of Sb, Te, Hg or Tl can be too wide as well as too narrow.", "With spin–orbit coupling a gap in r²SCAN+rVV10 is usually too narrow, so it needn't be nearer the real one than the gap without."], "values": {"largest_longitudinal_e_C_per_m2": 0.31, "largest_longitudinal_d_pC_per_N": 6.0, "largest_shear_d_pC_per_N": 6.4, "size_of_hydrostatic_d_pC_per_N": 1.8, "largest_longitudinal_g_mV_m_per_N": 41.1, "largest_thickness_coupling_k2_percent": 1.0, "largest_shear_thickness_coupling_k2_percent": 0.4, "largest_clamped_film_e31f_C_per_m2": 0.17, "largest_harvesting_figure_GPa": 0.2, "e_C_per_m2": {"e15": -0.01, "e31": -0.06, "e33": 0.31}, "d_pC_per_N": {"d15": -0.5, "d31": -2.1, "d33": 6.0}, "elastic_constants_GPa": {"C11": 66.9, "C12": 30.3, "C13": 24.3, "C33": 68.6, "C44": 17.3, "C66": 24.3}}, "structure": {"cell": {"a": 5.131, "c": 18.069}, "sites": [["Ba", "2a", 0, 0, 0], ["Ba", "2a", 0, 0, 0.3591], ["Ba", "4b", 0, 0.5, 0.1623], ["Sb", "2a", 0, 0, 0.8057], ["P", "2a", 0, 0, 0.536], ["O", "2a", 0, 0, 0.1414]], "relaxed_in": "r²SCAN+rVV10", "starting_structure": "a calculated one from the Alexandria database"}, "ground_state": {"method": "r²SCAN+rVV10", "program": "dft", "energy_above_hull_meV_per_atom": 2, "magnetic_order": "none"}, "notes_on_the_results": {"notes": ["The longitudinal e is largest in size along c, at +0.31 C/m². Of that, −0.24 comes from the electrons with the atoms held, and +0.55 from the atoms' shifts, to which the vibration at 272 cm⁻¹ (93% O, by kinetic energy) gives +0.35.", "A plate's most nearly longitudinal thickness vibration has a coupling k² of up to 1.0%, with the plate's normal along c. Along it, the static permittivity with the cell held is 16.3, and the stiffness against stretching is 69 GPa. A shear thickness vibration's k² is up to 0.4%, with the normal along (x, y, z) = (0.53, 0.00, 0.85). Its motion is along (x, y, z) = (0.88, 0.00, −0.48), with an e of 0.13 C/m² in size and a stiffness at zero field of 20.7 GPa. The static permittivity along that normal is 22.9.", "In a film that its substrate holds in the plane, the transverse coefficient e₃₁,f, which is the charge on its faces for a stretch in the plane, is up to 0.17 C/m² in size, with the film's normal along c. With that normal, e₃₁,f is −0.17 C/m² for any stretch in the plane. Of the −0.17, +0.19 comes from the electrons with the atoms held, and −0.36 from the atoms' shifts, to which the vibration at 272 cm⁻¹ (93% O, by kinetic energy) gives −0.24. The harvesting figure e₃₁,f²/ε is up to 0.20 GPa, with the normal along c, where the film's relative permittivity is 16.5.", "In size, the largest longitudinal d is 6.0 pC/N, along c. The largest voltage coefficient g of a plate with electrodes on its faces, which is d over the free crystal's permittivity, both along its normal, is 41.1 mV m/N, along c. The largest shear coefficient of any cut is 6.4 pC/N in size, with the field along any direction 35° from c, and the shear in a plane that contains the field. The hydrostatic coefficient, which is the polarisation that an equal pressure on all sides gives, is 1.8 pC/N in size. For a field along the polar axis, in whichever sense gives the larger result, the least of the three principal strain coefficients is −2.1 pC/N."]}, "run_times": {"this_property": ["r²SCAN+rVV10 finite-difference Γ-point phonons with their ground state, 2 runs (7 atoms): 33 s (100 k-points) and 92 s (392 k-points) on 16 vCPUs (AMD EPYC).", "r²SCAN DFPT permittivity and Born charges with their ground state (7 atoms, 100 k-points, 600-point k-mesh for the density and further k-points of its own for the field's response): 70 s on 16 vCPUs (AMD EPYC).", "r²SCAN+rVV10 single point with Berry-phase polarisation (7 atoms, 9×9×9 k-mesh): 43 s on 4 vCPUs (Intel Xeon).", "r²SCAN+rVV10 single point with Berry-phase polarisation, 4 runs (7 atoms, 9×9×9 k-mesh): 16 to 26 s each on 16 vCPUs (AMD EPYC), summing to 82 s.", "Together these used 77 vCPU-minutes."]}}